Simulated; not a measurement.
{"formula": "CaLaZn4", "space_group": "F-43m", "property": "electric field gradients and quadrupole couplings", "method": {"name": "r²SCAN", "program": "dft", "known_error": "In our tests on 74 crystals, 83 quadrupole couplings of various elements lay typically 10% from the measured ones, and within 25% four times in five, though small ones can be far off."}, "notes": ["The gradients are for atoms at rest. Vzz is the tensor's principal value of largest size. A coupling is the size of eQVzz/h, for the isotope's tabulated quadrupole moment Q (Stone, IAEA, INDC(NDS)-0833, 2021)."], "caution": "The crystal's structure or ground state is in some doubt; see the notes after the results.", "values": {"sites": {"Ca": {"Vzz_1e21_V_per_m2": 0.0}, "La": {"Vzz_1e21_V_per_m2": 0.0}, "Zn": {"Vzz_1e21_V_per_m2": 1.92, "asymmetry": 0.0, "Vzz_axis": "along ⟨111⟩", "isotope": "67Zn", "quadrupole_coupling_size_MHz": 5.66, "highest_NQR_line_MHz": 1.7}}}, "structure": {"cell": {"a": 7.873}, "sites": [["Ca", "4a", 0, 0, 0], ["La", "4c", 0.25, 0.25, 0.25], ["Zn", "16e", 0.6244, 0.6244, 0.6244]], "relaxed_in": "r²SCAN", "starting_structure": "a calculated one from the Alexandria database"}, "ground_state": {"method": "r²SCAN", "program": "dft", "energy_above_hull_meV_per_atom": 52, "magnetic_order": "none"}, "notes_on_the_results": {"notes": ["Among the atoms of Zn, Vzz lies along 4 different directions.", "The remaining notes are on the crystal's structure and ground state.", "Another structure of this formula, one from OQMD in space group Imm2, lies 52 meV per atom below the crystal."]}, "run_times": {"this_property": ["r²SCAN single point with electric field gradients, 2 runs (6 atoms): 18 s (12×12×12 k-mesh) and 25 s (15×15×15 k-mesh) on 4 vCPUs (Intel Xeon)."]}}